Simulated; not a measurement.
{"formula": "ScMgB", "space_group": "R-3m", "property": "plasma frequency and Fermi velocity", "method": {"name": "r²SCAN", "program": "The DFT code and BoltzTraP2 26.3.1", "known_error": "In our tests on 28 metals, its plasma frequencies missed the measured ones by 13% in the median and were mostly too high, most of all in the magnets Fe and FeSn, at 1.7 and 2.6 times the measured."}, "notes": ["BoltzTraP2 interpolated the bands from 4743 irreducible k-points. The sums over the Fermi surface are at 300 K, without spin–orbit coupling. The plasma frequency is Drude's, unscreened. All electrons are taken to have one mean free path λ, which isn't calculated. Correlations that make electrons heavier are left out.", "These are the figures of the magnetic order that is given, and can change much with that order."], "caution": "The crystal's structure or ground state is in some doubt; see the notes after the results.", "structure": {"cell": {"a": 3.174, "c": 34.53}, "sites": [["Sc", "6c", 0, 0, 0.0495], ["Mg", "6c", 0, 0, 0.2048], ["B", "6c", 0, 0, 0.3332]], "relaxed_in": "r²SCAN", "starting_structure": "a calculated one from the Alexandria database"}, "values": {"plasma_frequency_eV": 4.72, "rms_fermi_velocity_1e5_m_per_s": 4.65, "resistivity_times_mean_free_path_1e-16_ohm_m2": 11.3, "lowest_plasma_frequency_eV": 2.8, "highest_plasma_frequency_eV": 5.44, "resistivity_times_mean_free_path_along_best_axis_1e-16_ohm_m2": 8.76, "resistivity_times_mean_free_path_along_worst_axis_1e-16_ohm_m2": 26.6, "spin_polarisation_of_current_percent": -19}, "ground_state": {"method": "r²SCAN", "program": "dft", "energy_above_hull_meV_per_atom": 23, "magnetic_order": "ferromagnetic", "kind_of_order_is_decided_in_this_method": false}, "notes_on_the_results": {"notes": ["The plasma frequency is 5.44 eV in the ab plane and 2.80 along c, with a root mean square of 4.72.", "The resistivity times λ is 8.76 × 10⁻¹⁶ Ω m² in the ab plane and 26.6 along c, with a harmonic mean of 11.3.", "The mean plasma frequency is 3.01 eV for the majority spin and 3.64 eV for the minority spin, which add in squares. In these sums the two spins have 0.35 and 0.31 states per eV and atom, with root-mean-square velocities of 4.08 and 5.21 × 10⁵ m/s. With one relaxation time, the current's spin polarisation is 19%, in favour of the minority spin.", "The remaining notes are on the crystal's structure and ground state.", "The magnetic order is undecided, since the lowest states are too close to rank with confidence. DFT often gives a metal weak moments that the real one lacks, so this one's may not be real."]}, "run_times": {"this_property": ["r²SCAN single point with band energies, 11 runs (6 atoms, 1,024 k-points, spin-polarised): from 9 s (bands at 320 k-points) to 38 s (bands at 1,581 k-points) on 16 vCPUs, summing to 4.2 min.", "BoltzTraP2, band interpolation and Boltzmann transport, 4 runs (6 atoms): from 9 s (10 bands, 228 irreducible k-points) to 36 s (11 bands, 1,633 irreducible k-points) on 4 vCPUs (AMD EPYC), summing to 69 s.", "BoltzTraP2, band interpolation and Boltzmann transport (6 atoms, 11 bands, 4,743 irreducible k-points): 2.0 min on 32 vCPUs (AMD EPYC).", "Together these used 2.3 vCPU-hours."]}}